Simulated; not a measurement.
{"material": "amorphous SiO₂/largely crystalline HfO₂ with an oxide layer of 50% Nb and 50% Sc, at 10.9×10¹⁴ cations/cm²", "family": "thinner and thicker dipole layers between amorphous silica and largely crystalline hafnia", "design": {"dopant": "Nb", "codopant": "Sc", "share": 50, "cations": 12}, "added_cations_1e14_per_cm2": {"Nb": 5.44, "Sc": 5.44}, "method": "Learned potentials made this structure. NEP89 quenched the two films, and PET-MAD relaxed them, and then, with every mass set to 25 u, melted the middle of the stack at 5000 K, held it at 3200 K for 4.5 ps, cooled it to 1400 K in 9 ps and then to 100 K, and relaxed it. r²SCAN at 500 eV (PAW, Γ point, dipole correction) then relaxed it for up to 12 steps, towards 0.12 eV/Å. Atoms tagged 0 stayed where the potentials put them, and those tagged 2 moved as one body. The undoped stacks' and crystalline oxides' values were calculated beforehand in the DFT code, with the same PAW files. A threshold shift is the vacuum step of a blank, which is the same stack with a layer of HfO₂, less this stack's. The blank's layer has as many cations as this one. What HSE06 adds to the blank is taken from a blank with eight. No cell was tested for whether bonds still join the silica to the hafnia.", "check_against_measurements": "At this dose the method failed its check. With La, Al and Y, mean shifts from the blank were 0.37 V off, where predicting no shift gives 0.29, though the three came out in the measured order. From the stack with no layer, which wasn't the check's zero, they were 0.20 V off. The measured values were interpolated or scaled from other doses, and the other elements and quantities are unchecked at this one. No measured shift was compared for Nb. Measured with Sc alone, in other stacks: −0.05 V for a whole film of its oxide, with fixed charge taken out (Adachi et al., ECS Transactions 11(4), 157, 2007).", "limits": "There is no silicon channel, gate metal or fixed charge, and the layer was put at the interface by hand. The potentials have no explicit long-range electrostatics. PET-MAD's energies favour large dipoles more than r²SCAN's do, so it probably exaggerates differences between layers. The slab's free faces can set its gap. The melt's height is fixed by an assumed volume for each oxide, which the added thickness mostly repeats.", "note": "This is one small glass. Its step scatters from glass to glass by 0.6 to 1.2 V, depending on the layer, so only the mean of many is a prediction. A state's shares are as the DFT code divides it among the atoms, and another division would give other shares.", "zero_of_the_shifts": "The blank only adds HfO₂ to HfO₂, which should shift nothing, yet its vacuum step lies 0.41 ± 0.05 V from that of the stack with no layer, for an unknown cause. So the zero of these shifts is unsure by about that much, and those from the blank were mostly more negative than the measured ones. This layer's mean shift is negative from the blank and positive from the stack with no layer, so the calculation doesn't show which way it moves a threshold.", "threshold_shift_of_all_cells_V": {"mean": -0.199, "standard_error": 0.065, "cells": 128, "mean_from_the_stack_with_no_layer": 0.211}, "r2SCAN": {"vacuum_step_hafnia_less_silica_eV": -1.252, "slab_gap_eV": 3.492, "highest_filled_state_shares": {"O": 0.95, "Si": 0.0, "Hf": 0.05, "Sc": 0.0, "Nb": 0.0}, "lowest_empty_state_shares": {"O": 0.32, "Si": 0.0, "Hf": 0.05, "Sc": 0.01, "Nb": 0.62}, "threshold_shift_V": -0.552, "largest_force_left_eV_per_angstrom": 0.076, "dopants": {"Nb": {"effective_coordination_number": 5.0, "oxygen_bond_angstrom": 1.94, "share_of_its_oxygens_on_Si": 0.17, "share_of_its_oxygens_on_Hf": 0.55}, "Sc": {"effective_coordination_number": 4.97, "oxygen_bond_angstrom": 2.071, "share_of_its_oxygens_on_Si": 0.15, "share_of_its_oxygens_on_Hf": 0.56}}, "Si_O_Si_bridges": 44, "oxygens_on_one_Si": 8, "O_O_bonds": 0}, "structure_from_the_learned_potentials": {"cell_angstrom": [10.5, 10.5, 31.0], "elements": "O O Si O O O O O O Si Si O Si Si Si O O O Si O O O Si O O O Si Si O O Si O O O Si O Si O O Si O O O O O Si O Si O Si Si O O Si Si Si O O O O O Si O O O O Si Si O O O O Hf Hf O Hf O O Hf O Hf O O Hf Hf O Hf O Hf O O O O O O Hf O O O O O Hf O Hf O O Hf Hf O O Hf O O O O O O O O O Hf O O O O Hf O O Hf Hf Hf O O Hf O Hf Hf O O O O O Hf O O O Sc O O Nb Nb O Nb O O O Sc O Nb O O O Sc O Nb Sc O Sc O O Sc Nb O O O O O O O O", "tags": "100001000111110101000100000111101001000111011101100111001001000100101010111212121111222121222211111122111121212122212122121122121111222222221122111111111111111111111111111111111111", "positions_angstrom": [[5.527, 4.371, 10.445], [2.27, 1.735, 8.633], [4.449, 5.534, 6.435], [8.019, 7.15, 5.443], [8.524, 3.012, 6.667], [0.25, 4.635, 10.733], [5.318, 6.712, 5.694], [0.569, 9.319, 8.883], [6.514, 10.289, 7.933], [2.972, 0.777, 9.768], [9.486, 7.362, 12.296], [6.118, 8.508, 10.178], [1.136, 1.562, 14.785], [1.072, 1.824, 11.881], [6.81, 8.898, 8.75], [4.774, 1.961, 12.738], [5.598, 1.404, 6.07], [8.337, 9.073, 9.331], [6.651, 0.181, 6.335], [6.735, 7.722, 7.641], [9.37, 0.597, 8.086], [6.214, 10.284, 12.022], [8.494, 4.187, 7.78], [1.124, 5.967, 8.558], [9.398, 8.479, 7.134], [2.342, 7.92, 7.412], [1.857, 1.486, 7.045], [9.649, 3.55, 10.422], [4.455, 1.061, 10.329], [1.465, 5.62, 13.296], [6.758, 3.716, 11.323], [7.057, 4.287, 8.48], [3.85, 4.498, 13.077], [2.818, 5.676, 6.341], [5.484, 4.293, 8.825], [0.143, 2.757, 15.098], [4.62, 2.615, 6.568], [8.17, 0.663, 5.898], [8.886, 5.684, 7.364], [6.692, 8.728, 11.738], [8.73, 6.132, 13.034], [5.971, 7.861, 12.895], [1.88, 10.378, 6.813], [2.967, 7.879, 14.15], [10.161, 2.178, 11.118], [0.973, 5.965, 10.232], [4.791, 5.529, 8.031], [2.402, 4.722, 12.332], [6.732, 2.123, 11.057], [1.972, 9.331, 8.047], [1.638, 6.504, 7.092], [5.631, 5.997, 15.223], [8.312, 8.448, 11.888], [4.964, 3.393, 13.476], [9.27, 1.555, 6.763], [6.573, 7.714, 6.021], [10.499, 7.096, 10.964], [0.367, 1.914, 6.486], [4.869, 4.063, 5.836], [1.912, 3.188, 12.117], [4.868, 2.918, 8.169], [9.285, 6.987, 6.481], [3.149, 9.836, 9.039], [6.402, 4.069, 12.901], [9.59, 3.572, 8.808], [6.321, 9.27, 5.548], [5.524, 1.153, 11.534], [9.541, 9.507, 8.39], [1.942, 0.787, 11.003], [3.066, 2.214, 6.248], [2.442, 5.663, 10.952], [0.346, 6.641, 6.09], [3.08, 1.86, 20.118], [10.103, 1.836, 20.166], [8.263, 5.769, 20.127], [3.084, 0.766, 24.02], [3.074, 8.479, 21.469], [8.334, 9.858, 23.541], [3.091, 6.934, 20.105], [6.583, 7.453, 25.554], [8.288, 0.565, 17.709], [7.024, 9.402, 17.587], [3.078, 5.77, 21.803], [5.012, 9.537, 17.896], [10.084, 6.014, 24.031], [3.08, 4.64, 25.505], [8.337, 3.349, 25.128], [4.956, 5.808, 19.971], [4.835, 8.601, 25.125], [6.546, 5.789, 21.895], [1.335, 7.13, 23.739], [4.833, 1.884, 23.734], [4.834, 7.132, 23.736], [3.082, 9.89, 25.488], [8.36, 0.401, 19.826], [4.805, 9.654, 21.353], [4.767, 0.328, 19.707], [1.248, 0.408, 15.995], [4.86, 8.259, 19.594], [8.28, 8.182, 19.803], [10.082, 7.452, 25.554], [3.084, 6.013, 24.031], [3.092, 0.501, 21.785], [1.326, 4.342, 21.446], [10.07, 0.498, 21.821], [6.571, 3.263, 21.77], [6.583, 6.016, 24.028], [1.339, 9.637, 21.318], [10.088, 2.199, 25.548], [7.862, 4.209, 15.981], [8.334, 8.604, 25.126], [4.806, 2.915, 19.985], [8.339, 4.608, 23.548], [1.338, 1.884, 23.729], [1.33, 9.855, 23.541], [6.561, 0.424, 21.821], [6.586, 9.896, 25.497], [1.743, 5.566, 15.77], [4.84, 9.856, 23.542], [10.089, 4.642, 25.506], [8.32, 9.645, 21.386], [3.084, 2.196, 25.554], [3.067, 3.239, 21.708], [1.328, 2.93, 19.964], [4.83, 4.606, 23.549], [4.834, 3.349, 25.13], [10.128, 5.758, 21.894], [6.585, 4.642, 25.499], [10.05, 6.974, 20.244], [4.836, 4.306, 21.45], [8.337, 4.26, 21.492], [10.107, 3.232, 21.748], [8.333, 7.132, 23.737], [10.086, 0.764, 24.021], [6.584, 2.202, 25.55], [1.334, 8.599, 25.126], [6.584, 0.767, 24.023], [3.087, 7.45, 25.557], [10.084, 9.894, 25.496], [8.336, 1.883, 23.735], [1.308, 8.239, 19.548], [4.814, 8.086, 16.554], [1.337, 3.348, 25.127], [1.334, 4.604, 23.546], [0.326, 4.44, 17.635], [9.905, 1.724, 18.072], [5.066, 6.102, 17.259], [8.359, 2.94, 19.98], [3.08, 6.278, 18.078], [6.635, 6.91, 20.274], [1.39, 7.099, 14.523], [10.108, 8.502, 21.564], [1.22, 6.01, 17.485], [0.836, 1.042, 13.283], [6.665, 1.79, 18.149], [9.876, 6.821, 18.134], [1.036, 9.473, 17.695], [2.996, 9.932, 17.608], [3.168, 1.136, 16.587], [1.283, 5.757, 19.889], [5.614, 4.186, 17.516], [3.008, 2.207, 18.009], [9.624, 3.172, 16.627], [4.974, 0.659, 16.502], [8.32, 7.809, 17.472], [7.515, 5.637, 14.504], [6.766, 6.802, 18.217], [4.924, 7.693, 14.549], [1.07, 7.822, 16.415], [0.03, 7.936, 13.468], [6.562, 1.876, 20.222], [6.46, 2.919, 16.524], [5.292, 3.076, 15.021], [8.258, 4.143, 11.007], [6.533, 8.395, 21.533], [1.27, 0.375, 19.747], [9.513, 9.407, 17.439], [2.706, 2.056, 14.958], [8.192, 7.172, 15.798], [8.072, 1.709, 16.094]]}, "structure_after_r2SCAN": {"cell_angstrom": [10.5, 10.5, 31.0], "elements": "O O Si O O O O O O Si Si O Si Si Si O O O Si O O O Si O O O Si Si O O Si O O O Si O Si O O Si O O O O O Si O Si O Si Si O O Si Si Si O O O O O Si O O O O Si Si O O O O Hf Hf O Hf O O Hf O Hf O O Hf Hf O Hf O Hf O O O O O O Hf O O O O O Hf O Hf O O Hf Hf O O Hf O O O O O O O O O Hf O O O O Hf O O Hf Hf Hf O O Hf O Hf Hf O O O O O Hf O O O Sc O O Nb Nb O Nb O O O Sc O Nb O O O Sc O Nb Sc O Sc O O Sc Nb O O O O O O O O", "tags": "100001000111110101000100000111101001000111011101100111001001000100101010111212121111222121222211111122111121212122212122121122121111222222221122111111111111111111111111111111111111", "positions_angstrom": [[5.486, 4.326, 10.435], [2.27, 1.735, 8.633], [4.449, 5.534, 6.435], [8.019, 7.15, 5.443], [8.524, 3.012, 6.667], [0.101, 4.78, 10.754], [5.318, 6.712, 5.694], [0.569, 9.319, 8.883], [6.514, 10.289, 7.933], [2.953, 0.775, 9.772], [9.468, 7.56, 12.148], [6.103, 8.574, 10.187], [0.936, 1.907, 14.575], [1.008, 1.879, 11.78], [6.81, 8.898, 8.75], [4.686, 2.029, 12.81], [5.598, 1.404, 6.07], [8.335, 9.058, 9.314], [6.651, 0.181, 6.335], [6.735, 7.722, 7.641], [9.37, 0.597, 8.086], [6.003, 10.245, 12.156], [8.494, 4.187, 7.78], [1.124, 5.967, 8.558], [9.398, 8.479, 7.134], [2.342, 7.92, 7.412], [1.857, 1.486, 7.045], [9.59, 3.617, 10.417], [4.409, 1.083, 10.385], [1.372, 5.739, 13.214], [6.695, 3.692, 11.351], [7.057, 4.287, 8.48], [3.749, 4.623, 12.901], [2.818, 5.676, 6.341], [5.484, 4.293, 8.825], [-0.055, 3.131, 14.71], [4.62, 2.615, 6.568], [8.17, 0.663, 5.898], [8.886, 5.684, 7.364], [6.691, 8.791, 11.732], [8.678, 6.327, 12.817], [6.148, 7.758, 12.867], [1.88, 10.378, 6.813], [2.931, 8.163, 13.808], [10.112, 2.223, 11.025], [0.893, 6.052, 10.192], [4.791, 5.529, 8.031], [2.277, 4.814, 12.245], [6.679, 2.083, 11.179], [1.972, 9.331, 8.047], [1.638, 6.504, 7.092], [5.358, 6.382, 15.064], [8.32, 8.708, 11.824], [4.808, 3.539, 13.416], [9.27, 1.555, 6.763], [6.573, 7.714, 6.021], [10.449, 7.257, 10.814], [0.367, 1.914, 6.486], [4.869, 4.063, 5.836], [1.824, 3.267, 11.989], [4.868, 2.918, 8.169], [9.285, 6.987, 6.481], [3.149, 9.836, 9.039], [6.285, 4.144, 12.88], [9.59, 3.572, 8.808], [6.321, 9.27, 5.548], [5.423, 1.169, 11.634], [9.541, 9.507, 8.39], [1.894, 0.798, 10.98], [3.066, 2.214, 6.248], [2.356, 5.746, 10.879], [0.346, 6.641, 6.09], [2.913, 2.404, 19.788], [9.924, 2.39, 19.805], [8.087, 6.322, 19.806], [2.899, 1.333, 23.682], [2.893, 9.053, 21.168], [8.149, 10.424, 23.203], [2.924, 7.496, 19.83], [6.397, 8.02, 25.216], [8.14, 1.076, 17.369], [6.861, 9.924, 17.269], [2.875, 6.32, 21.48], [4.848, 10.021, 17.619], [9.898, 6.58, 23.693], [2.895, 5.206, 25.167], [8.152, 3.916, 24.79], [4.792, 6.337, 19.661], [4.65, 9.167, 24.787], [6.37, 6.343, 21.574], [1.15, 7.696, 23.401], [4.647, 2.451, 23.396], [4.649, 7.699, 23.398], [2.896, 10.457, 25.15], [8.199, 0.945, 19.487], [4.633, 10.202, 21.046], [4.596, 0.849, 19.394], [1.065, 0.871, 15.858], [4.71, 8.772, 19.352], [8.102, 8.74, 19.505], [9.897, 8.019, 25.216], [2.899, 6.58, 23.693], [2.897, 1.067, 21.451], [1.143, 4.876, 21.104], [9.891, 1.063, 21.488], [6.399, 3.816, 21.447], [6.398, 6.583, 23.69], [1.149, 10.198, 21.0], [9.902, 2.766, 25.21], [7.676, 4.739, 15.641], [8.149, 9.17, 24.788], [4.638, 3.442, 19.683], [8.154, 5.175, 23.21], [1.153, 2.45, 23.391], [1.144, 10.422, 23.203], [6.388, 0.987, 21.492], [6.401, 10.462, 25.159], [1.891, 5.981, 15.657], [4.654, 10.423, 23.204], [9.903, 5.208, 25.167], [8.15, 10.21, 21.06], [2.899, 2.763, 25.216], [2.882, 3.791, 21.373], [1.162, 3.473, 19.609], [4.644, 5.172, 23.211], [4.648, 3.916, 24.791], [9.961, 6.31, 21.558], [6.399, 5.209, 25.161], [9.853, 7.531, 19.93], [4.663, 4.845, 21.123], [8.16, 4.809, 21.153], [9.934, 3.779, 21.396], [8.147, 7.699, 23.399], [9.901, 1.331, 23.683], [6.399, 2.769, 25.212], [1.149, 9.166, 24.788], [6.399, 1.334, 23.684], [2.901, 8.017, 25.219], [9.898, 10.46, 25.158], [8.15, 2.45, 23.396], [1.133, 8.756, 19.272], [4.632, 8.529, 16.336], [1.151, 3.915, 24.789], [1.149, 5.171, 23.208], [0.065, 5.0, 17.221], [9.704, 2.307, 17.727], [4.862, 6.554, 17.067], [8.172, 3.496, 19.641], [2.94, 6.829, 17.868], [6.46, 7.475, 19.975], [1.409, 7.336, 14.309], [9.926, 9.06, 21.25], [1.067, 6.502, 17.271], [0.688, 1.141, 13.18], [6.473, 2.249, 17.832], [9.69, 7.383, 17.824], [0.87, 9.92, 17.437], [2.828, 10.412, 17.378], [3.032, 1.586, 16.308], [1.078, 6.268, 19.513], [5.625, 4.732, 17.414], [2.939, 2.724, 17.688], [9.429, 3.684, 16.212], [4.786, 0.987, 16.159], [8.123, 8.334, 17.141], [7.245, 6.162, 14.156], [6.601, 7.347, 17.932], [4.827, 8.099, 14.391], [0.95, 8.2, 16.122], [0.007, 8.132, 13.292], [6.399, 2.414, 19.903], [6.326, 3.481, 16.321], [4.945, 3.441, 15.012], [8.178, 4.125, 11.007], [6.37, 8.956, 21.243], [1.055, 0.895, 19.395], [9.354, 9.931, 17.087], [2.494, 2.432, 14.672], [7.915, 7.718, 15.467], [7.878, 2.238, 15.781]]}, "run_times": ["melt and quench of 2 cells with the learned potential PET-MAD, 64 runs (180 atoms): 2,268 to 5,567 s each on 4 vCPUs (AMD EPYC, Intel Xeon).", "r²SCAN relaxation, 128 runs (180 atoms): 93 to 1,139 s each on 16 vCPUs (AMD EPYC, Intel Xeon).", "HSE06 single point, 4 runs (180 atoms): 490 to 1,133 s each on 16 vCPUs (AMD EPYC, Intel Xeon)."]}